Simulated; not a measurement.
{"formula": "Sr2PtSnO6", "space_group": "P2_1/c", "property": "refractive index and optical absorption", "method": {"name": "r²SCAN by independent particles, moved to HSE06's gap, without excitons, local fields, phonons or spin–orbit coupling", "program": "dft", "known_error": "In our tests on 54 crystals with direct gaps over 1.2 eV, it missed the refractive index measured below the gap by 3% on average, while Abbe numbers were about a quarter too high, and absorption near the edge was often only half the measured."}, "notes": ["If p, d or f levels of Pt form a band edge, spin–orbit coupling mixes them, which can brighten a weak or forbidden transition, though not one that parity forbids.", "The onsets share the error of HSE06's gap. We have no test on such crystals, and in our tests on nine compounds of Pd, Pt or Ir without moments, none an oxide, fluoride or chloride, HSE06 missed the measured gap by 0.3 eV on average, either way.", "Coordinates of k are in the reciprocal axes of the conventional cell.", "The remaining notes are on the crystal's structure and ground state.", "In our tests on compounds of Rh, Ir, Pd, Pt or Au with oxygen or a halogen, the gap in r²SCAN was typically 30 to 50% narrower than HSE06's, which may itself be too wide."], "structure": {"cell": {"a": 5.677, "b": 5.655, "c": 9.794, "beta": 125.27}, "sites": [["Sr", "4e", 0.2429, 0.0323, 0.7491], ["Pt", "2a", 0, 0, 0], ["Sn", "2d", 0.5, 0, 0.5], ["O", "4e", 0.1748, 0.2162, 0.462], ["O", "4e", 0.2453, 0.7132, 0.4616], ["O", "4e", 0.3209, 0.0115, 0.2483]], "relaxed_in": "r²SCAN", "starting_structure": "a calculated one from the Alexandria database"}, "values": {"refractive_index_at_long_wavelengths": 2.28, "electronic_permittivity": 5.19, "refractive_index_at_589_nm": 2.44, "refractive_index_at_589_nm_by_polarisation": {"along b": 2.42, "at 62° from a": 2.43, "at 27° from c": 2.45}, "birefringence_at_long_wavelengths": 0.023, "birefringence_at_589_nm": 0.028, "abbe_number": null, "onset_of_direct_absorption_at_1_per_μm_eV": 2.76, "onset_above_band_gap_eV": 0.53, "onset_of_direct_absorption_at_10_per_μm_eV": 2.92, "direct_absorption_at_589_nm_per_μm": 0, "efficiency_of_an_ideal_solar_cell_0.5_μm_thick_by_direct_absorption_percent": 9.2}, "ground_state": {"method": "r²SCAN", "program": "dft", "energy_above_hull_meV_per_atom": 31, "magnetic_order": "none"}, "notes_on_the_results": {"notes": ["Every transition is moved up by 1.06 eV, which makes the least direct gap 2.23 eV, as in HSE06. That is also its band gap.", "The transition across r²SCAN's least direct gap, at the zone-boundary point k = (0.5, 0.5, −0.5), is forbidden or nearly so: its Kane energy 2|p|²/m is under 0.01 eV. The first transition at that point whose mean Kane energy is 1 eV or more lies 1.96 eV higher.", "Direct absorption that is under 1 per μm, but can still matter in a thick piece, begins at the least direct gap of 2.23 eV.", "The polarisations' onsets lie close together: their spread, from where one reaches 1 per μm to where all do, is 0.02 eV.", "Up to 9 eV, the mean ε₂, smoothed, has peaks of 2.8 at 3.2 eV, 4.6 at 4.8 eV and 5.3 at 6.4 eV.", "The mean index rises by 0.1848 from 656 to 486 nm, for an Abbe number of 7.8, which doesn't count, since the crystal absorbs at or near those wavelengths.", "Sunlight (AM1.5G) offers 10.2 mA/cm² above the band gap of 2.23 eV, of which a film 500 nm thick on a mirror, with no reflection at its front, absorbs 5.2. With only the radiative loss of a perfect absorber with that gap, a film's efficiency would be 9.2%."]}, "run_times": {"this_property": ["HSE06 single point with band energies (20 atoms, 75 k-points, bands at 7 k-points): 52 s on 16 vCPUs (AMD EPYC).", "r²SCAN single point with independent-particle optics, 2 runs (20 atoms, 72 k-points): 36 s (1 k-point for the optics, 56 empty bands) and 15 min (87 empty bands) on 4 vCPUs (AMD EPYC).", "Together these used 77 vCPU-minutes."]}}